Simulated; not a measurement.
{"formula": "SrHf(PO4)2", "space_group": "C2/m", "property": "electric field gradients and quadrupole couplings", "method": {"name": "r²SCAN", "program": "dft", "known_error": "In our tests on 74 crystals, 83 quadrupole couplings of various elements lay typically 10% from the measured ones, and within 25% four times in five, though small ones can be far off."}, "notes": ["The gradients are for atoms at rest. Vzz is the tensor's principal value of largest size. A coupling is the size of eQVzz/h, for the isotope's tabulated quadrupole moment Q (Stone, IAEA, INDC(NDS)-0833, 2021). A site's number counts its element's sites in the structure's order.", "Spin–orbit coupling is left out, which can move the gradients at and beside Hf. In our tests it moved some heavy elements' by next to nothing, and Bi's in Bi₂Se₃ by over half.", "The remaining notes are on the crystal's structure and ground state.", "The gap in r²SCAN is typically 20 to 30% too narrow, by our tests."], "values": {"sites": {"Sr": {"Vzz_1e21_V_per_m2": -6.05, "asymmetry": 0.72, "isotope": "87Sr", "quadrupole_coupling_size_MHz": 44.6, "highest_NQR_line_MHz": 7.12}, "Hf": {"Vzz_1e21_V_per_m2": -19.4, "asymmetry": 0.38, "isotope": "177Hf", "quadrupole_coupling_size_MHz": 1582, "highest_NQR_line_MHz": 334}, "P": {"Vzz_1e21_V_per_m2": -3.21, "asymmetry": 0.01}, "O1": {"Vzz_1e21_V_per_m2": 9.1, "asymmetry": 0.13, "Vzz_axis": "towards a neighbouring P", "isotope": "17O", "quadrupole_coupling_size_MHz": 5.63, "highest_NQR_line_MHz": 1.68}, "O2": {"Vzz_1e21_V_per_m2": 7.6, "asymmetry": 0.17, "Vzz_axis": "towards a neighbouring P", "isotope": "17O", "quadrupole_coupling_size_MHz": 4.7, "highest_NQR_line_MHz": 1.4}, "O3": {"Vzz_1e21_V_per_m2": 8.77, "asymmetry": 0.2, "Vzz_axis": "towards a neighbouring P", "isotope": "17O", "quadrupole_coupling_size_MHz": 5.43, "highest_NQR_line_MHz": 1.62}}}, "structure": {"cell": {"a": 8.315, "b": 5.318, "c": 7.528, "beta": 92.39}, "sites": [["Sr", "2a", 0, 0, 0], ["Hf", "2c", 0, 0, 0.5], ["P", "4i", 0.3636, 0, 0.7277], ["O", "4i", 0.2358, 0, 0.575], ["O", "4i", 0.2985, 0, 0.9111], ["O", "8j", 0.0304, 0.2625, 0.2977]], "relaxed_in": "r²SCAN", "starting_structure": "a calculated one, made by putting other elements into a structure from the Materials Project or the Crystallography Open Database and relaxing it with the learned potential PET-OMat"}, "ground_state": {"method": "r²SCAN", "program": "dft", "energy_above_hull_meV_per_atom": 9, "magnetic_order": "none"}, "notes_on_the_results": {"notes": ["By Löwdin's projections, O1's p orbital along the axis of Vzz holds 1.55 electrons, and the two across it 1.77 each on average; O2's p orbital along the axis of Vzz holds 1.56 electrons, and the two across it 1.76 each on average; O3's p orbital along the axis of Vzz holds 1.55 electrons, and the two across it 1.77 each on average. These counts move charge from anions to cations, so they compare only between sites with like neighbours, and to about 0.03 electron. In our tests such counts followed large changes of a gradient, but not always those of about 10%."]}, "run_times": {"this_property": ["r²SCAN single point with electric field gradients (12 atoms, 240 k-points): 16 s on 4 vCPUs (AMD EPYC).", "r²SCAN single point (12 atoms, 240 k-points): 23 s on 4 vCPUs (AMD EPYC).", "Together these used 2.6 vCPU-minutes."]}}